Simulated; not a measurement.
{"formula": "Ba5Sn2", "space_group": "C2/c", "property": "Bader charges", "method": {"name": "r²SCAN, with Bader's analysis of the density", "program": "our DFT code", "known_error": "In our tests on over 100 crystals, our DFT code's and VASP's mean charges of an element differed by 0.01 e in the median, and by about 0.3 e at most, in perchlorates, where our DFT code's match a calculation with all the electrons."}, "notes": ["Sites are numbered by element in the order of the structure's list, and are given only where an element's atoms differ by 0.05 e or more.", "A Bader charge is not an oxidation state: in a salt it's usually smaller, and in an alloy it also counts how the atoms share the space.", "Our own script averages the atoms' charges, and gives any maximum of the density on a bond between two like atoms of a non-metal or metalloid to those atoms.", "Electrons between the atoms, as in an electride, count as an atom's unless the density has a maximum there.", "The values leave out spin–orbit coupling."], "structure": {"cell": {"a": 19.143, "b": 8.379, "c": 8.336, "beta": 93.44}, "sites": [["Ba", "4e", 0, 0.0318, 0.25], ["Ba", "8f", 0.0869, 0.3617, 0.9552], ["Ba", "8f", 0.2275, 0.0473, 0.2933], ["Sn", "8f", 0.1082, 0.2373, 0.5402]], "relaxed_in": "r²SCAN", "starting_structure": "a calculated one from the Alexandria database"}, "values": {"mean_charges_e": {"Ba": 0.97, "Sn": -2.24}, "charges_of_unlike_sites_e": {"Ba1": 1.04, "Ba2": 1.01, "Ba3": 0.89}, "mean_basin_volumes_Å3": {"Ba": 38.6, "Sn": 66.4}, "electrons_outside_the_atoms_per_formula_unit": 0.37}, "ground_state": {"method": "r²SCAN", "program": "our DFT code", "energy_above_hull_meV_per_atom": 52, "magnetic_order": "none"}, "notes_on_the_results": {"notes": ["The density has maxima away from the nuclei, whose 0.37 electrons per formula unit belong to no atom.", "The basins leave out 2% of the cell, where the density is under 0.001 electrons per bohr³ or belongs to no atom."]}, "run_times": {"this_property": ["Our DFT code, r²SCAN single point with Bader charges (14 atoms, 144 k-points): 26 s on 16 vCPUs (AMD EPYC)."]}}